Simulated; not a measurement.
{"formula": "AgCd2AlTe4", "space_group": "I-42m", "property": "Seebeck coefficient against doping and temperature", "of": {"carriers": "holes"}, "method": {"name": "Boltzmann equation at a constant relaxation time, on HSE06's bands with spin–orbit coupling, as our own script fitted them to its levels and r²SCAN's", "program": "The DFT code and BoltzTraP2 26.3.1"}, "notes": ["BoltzTraP2 interpolated the bands from 129 k-points that symmetry leaves distinct, and misses further points near the edges by about 1 meV.", "Each mass is that of one parabolic band with as many holes and the same conductivity or Seebeck coefficient.", "The values without an axis are for grains of all orientations side by side.", "While one sign of carrier conducts, the coefficient depends on how the relaxation time changes with energy, and not on its length. The second set of values has scattering in proportion to the density of states, which in doped crystals missed measurements by more, nearly always falling short, and sometimes had the wrong sign.", "The highest power factor is sought among the dopings of 10¹⁷ to 10²¹ per cm³ that give the coefficient the carriers' own sign, and leave the Fermi level within 0.5 eV of the gap.", "Doping only moves the Fermi level in the static crystal's bands, which is crude at 10²¹ per cm³. Phonon drag and polarons are left out, and whether the crystal can be so doped or so heated isn't calculated.", "The remaining notes are on the crystal's structure and ground state.", "r²SCAN+rVV10 puts Cu's and Ag's filled d levels too high, so such a compound's gap is typically 0.6 to 1.1 eV too narrow, and can close.", "With spin–orbit coupling a gap in r²SCAN+rVV10 is usually too narrow, so it needn't be nearer the real one than the gap without."], "caution": "Some of these results are doubtful; see the notes after them.", "values": {"net_doping_per_cm3": [1e+18, 1e+19, 1e+20, 1e+21], "seebeck_coefficient_microvolt_per_K": {"300 K": [464, 276, 120, 36], "600 K": [578, 382, 198, 69], "900 K": [641, 443, 252, 97]}, "seebeck_coefficient_with_scattering_by_density_of_states_microvolt_per_K": {"300 K": [365, 186, 71, 9], "600 K": [492, 298, 131, 20], "900 K": [559, 362, 178, 34]}, "seebeck_coefficient_by_axis_microvolt_per_K": {"a": {"300 K": [477, 285, 121, 35], "600 K": [581, 384, 198, 66], "900 K": [640, 442, 250, 91]}, "c": {"300 K": [444, 260, 119, 37], "600 K": [573, 378, 199, 74], "900 K": [642, 445, 256, 106]}}, "conductivity_over_relaxation_time_1e18_per_ohm_m_s": {"300 K": [0.047, 0.46, 4.4, 35], "600 K": [0.043, 0.43, 4.2, 34], "900 K": [0.039, 0.39, 3.8, 31]}, "conductivity_over_relaxation_time_by_axis_1e18_per_ohm_m_s": {"a": {"300 K": [0.043, 0.43, 4.4, 34], "600 K": [0.042, 0.42, 4.1, 32], "900 K": [0.039, 0.38, 3.8, 30]}, "c": {"300 K": [0.055, 0.51, 4.5, 37], "600 K": [0.045, 0.45, 4.3, 36], "900 K": [0.041, 0.41, 4.0, 34]}}, "undoped_seebeck_coefficient_microvolt_per_K": {"900 K": -585}, "undoped_seebeck_coefficient_with_scattering_by_density_of_states_microvolt_per_K": {"900 K": -896}, "undoped_seebeck_coefficient_by_axis_microvolt_per_K": {"a": {"900 K": -595}, "c": {"900 K": -565}}, "undoped_conductivity_over_relaxation_time_1e18_per_ohm_m_s": {"900 K": 0.00019}, "undoped_conductivity_over_relaxation_time_by_axis_1e18_per_ohm_m_s": {"a": {"900 K": 0.00019}, "c": {"900 K": 0.00019}}, "undoped_carriers_of_each_sign_per_cm3": {"900 K": 860000000000000.0}, "fermi_level_below_the_valence_band_top_eV": {"300 K": [-0.07, 0.0, 0.09, 0.33], "600 K": [-0.2, -0.08, 0.06, 0.32], "900 K": [-0.37, -0.19, 0.01, 0.29]}, "conductivity_mass_in_electron_masses": {"300 K": [0.6, 0.61, 0.64, 0.81], "600 K": [0.65, 0.66, 0.68, 0.84], "900 K": [0.71, 0.72, 0.73, 0.91]}, "seebeck_mass_in_electron_masses": {"300 K": [0.8, 0.84, 0.97, 1.2], "600 K": [0.97, 0.97, 1.0, 1.2], "900 K": [1.0, 1.0, 1.1, 1.1]}, "highest_power_factor_over_relaxation_time_1e10_W_per_m_K2_s": {"300 K": 6.4, "600 K": 19, "900 K": 33}, "doping_at_that_power_factor_per_cm3": {"300 K": 1e+20, "600 K": 3e+20, "900 K": 4e+20}, "seebeck_coefficient_at_that_power_factor_microvolt_per_K": {"300 K": 116, "600 K": 123, "900 K": 144}, "gap_of_these_bands_eV": 1.61}, "structure": {"cell": {"a": 6.43, "c": 12.526}, "sites": [["Ag", "2a", 0, 0, 0], ["Cd", "4d", 0, 0.5, 0.25], ["Al", "2b", 0, 0, 0.5], ["Te", "8i", 0.2391, 0.2391, 0.3825]], "relaxed_in": "r²SCAN+rVV10", "starting_structure": "a calculated one, made by putting other elements into a structure from the Materials Project or the Crystallography Open Database and relaxing it with the learned potential PET-OMat"}, "ground_state": {"method": "r²SCAN+rVV10", "program": "dft", "energy_above_hull_meV_per_atom": 1, "magnetic_order": "none"}, "notes_on_the_results": {"notes": ["The bands are r²SCAN's, corrected by a fit to HSE06's own levels at 35 k-points. Near the edges the fit misses a point that is left out of it by about 1 meV, on average.", "The bands have a gap of 1.61 eV, against a gap of 1.25 eV in r²SCAN with spin–orbit coupling.", "Within 0.3 eV of their top, the valence bands have maxima at Γ (one valley) and at Γ (one valley, 0.05 eV lower).", "The undoped values hang on the gap, and the coefficient above all on the assumption that electrons and holes have the same relaxation time. At 900 K they hold only for a perfect crystal, since a real one's defects can outnumber so few carriers. At 900 K the coefficient can be tens of μV/K off, since the sums count no state over 18 kT from the Fermi level. At 300 and 600 K the gap is too wide for the sums to give them."], "on_the_method": {"known_error": "In our only tests with gaps over 1 eV in r²SCAN, on three oxides and TiCoSb, whose gaps reach 2.2 eV, it fell short of all 14 measured coefficients, typically by a third."}}, "run_times": {"this_property": ["r²SCAN single point, 2 runs (8 atoms): 5 s (32 k-points) and 8 s (147 k-points) on 4 vCPUs.", "r²SCAN single point with band energies, 2 runs (8 atoms, 32 k-points): 6 s (bands at 3 k-points) and 9 s (bands at 39 k-points) on 4 vCPUs.", "r²SCAN+SOC single point with band energies, 4 runs (8 atoms, 32 k-points): from 15 s (bands at 17 k-points) to 34 s (bands at 54 k-points) on 16 vCPUs (AMD EPYC), summing to 1.7 min.", "r²SCAN+SOC single point with band energies (8 atoms, 32 k-points, bands at 5 k-points): 26 s on 4 vCPUs (AMD EPYC).", "Gaussian-process model of a hybrid's correction to the bands, 3 runs: 1 s each on 4 vCPUs (AMD EPYC), summing to 3 s.", "HSE06+SOC single point with band energies, 2 runs (8 atoms, 16 k-points, light settings): 3.3 min (bands at 12 k-points) and 7.4 min (bands at 18 k-points) on 16 vCPUs (AMD EPYC).", "BoltzTraP2, band interpolation and Boltzmann transport (8 atoms, 10 bands, 129 irreducible k-points): 5 s on 4 vCPUs (AMD EPYC).", "BoltzTraP2, band interpolation and search for valleys (8 atoms, 10 bands, 129 irreducible k-points): 5 s on 4 vCPUs (AMD EPYC).", "Together these used 3.4 vCPU-hours."]}}